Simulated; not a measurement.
{"formula": "Na2NbI6", "space_group": "R-3", "property": "relaxed structure and formation energy", "method": {"name": "r²SCAN+rVV10", "program": "our DFT code", "known_error": "On layered crystals in our tests, it missed measured formation enthalpies by 0.08 eV per atom and volumes by 1.9% on average. Its competing phases and elements may have used any of our builds. Put on one zero, their energies agreed within 0.13 meV per atom in nine of ten, but about one magnetic run in fifty ended in another state."}, "notes": ["A learned potential took the relaxation's first steps, and DFT finished it. No distortion of lower symmetry was looked for, except any that an order of spins or orbitals brings, so the crystal may be unstable against one.", "The values with spin–orbit coupling rest on a further run, with no atom moved and the spins started along c. All the others leave it out. In our tests on six compounds, our DFT code and VASP differed by 0.01 eV per atom on average in the coupling's effect on the formation energy.", "The hull is built from a list of measured and predicted phases of these elements, in the same method. Most of those were relaxed by a learned potential and then loosely by DFT, which in a few left the potential's cell as it was.", "In our tests the cohesive energies of 22 transition metals missed by 0.4 eV per atom on average, and a compound carries its elements' errors in proportion.", "The formation energy is relative to bcc Na, bcc Nb and solid I₂.", "Our list of phases has no other structure of this formula, so none was compared.", "Without a U, the gap in r²SCAN+rVV10 of a compound with moments on an open d shell can be several times too narrow.", "r²SCAN+rVV10 can choose the wrong magnetic order, or give one to a crystal that really has none."], "caution": "Some of these results are doubtful; see the notes after them.", "structure": {"cell": {"a": 7.563, "c": 19.899}, "sites": [["Na", "6c", 0, 0, 0.3251], ["Nb", "3a", 0, 0, 0], ["I", "18f", 0.0167, 0.3085, 0.0842]], "relaxed_in": "r²SCAN+rVV10", "before_relaxation": {"source": "a calculated one, made by putting other elements into a structure from the Materials Project or the Crystallography Open Database and relaxing it with the learned potential PET-OMat", "space_group": "R-3", "cell": {"a": 7.783, "c": 21.825}, "sites": [["Na", "6c", 0, 0, 0.3308], ["Nb", "3a", 0, 0, 0], ["I", "18f", 0.0063, 0.2969, 0.0766]]}}, "values": {"formation_energy_eV_per_atom": -0.939, "energy_above_hull_meV_per_atom": 35, "cohesive_energy_eV_per_atom": 2.91, "band_gap_eV": 0.16, "gap_is_direct": false, "least_direct_gap_eV": 0.23, "density_g_per_cm3": 4.55, "volume_Å3_per_atom": 36.51, "magnetic_order": "ferromagnetic", "kind_of_order_is_decided_in_this_method": false, "net_moment_μB_per_formula_unit": 1.0, "formation_energy_with_spin_orbit_eV_per_atom": -0.926, "band_gap_with_spin_orbit_eV": 0.17, "dimensions_of_bonding": 2, "is_polar": false, "nearest_neighbours_Å": {"Nb–I": 2.82, "Na–I": 3.13}, "neighbours": {"Na": "6 I (3 at 3.13 and 3 at 3.16 Å) [NaI₆ octahedron, angles 80 to 99°]", "Nb": "6 I at 2.82 Å [NbI₆ octahedron]", "I": "1 Nb at 2.82 Å and 2 Na at 3.13 and 3.16 Å"}, "lowest_mixture_of_other_formulas": [{"formula": "NbI4", "space_group": "Cmc2_1", "share_of_atoms": 0.556, "formation_energy_eV_per_atom": -0.575, "structure_is_from": "the Materials Project"}, {"formula": "NaI", "space_group": "Fm-3m", "share_of_atoms": 0.444, "formation_energy_eV_per_atom": -1.472, "structure_is_from": "the Materials Project"}], "energy_above_that_mixture_meV_per_atom": 35}, "notes_on_the_results": {"notes": ["Through its 6 I, Na shares edges with 3 Na and 3 Nb. Through its 6 I, Nb shares edges with 6 Na.", "The strongest bonds, judged by their lengths, form layers, and the shortest contact between those is I–I at 4.14 Å.", "The magnetic order is undecided, since the lowest states are too close to rank with confidence.", "A distortion to a lower symmetry strains the crystal by up to 0.5% and shifts atoms by up to 0.02 Å, which is averaged out in the structure that is given.", "The band gap is indirect, from a point near k = (0.41, 0.02, 1.16) to Γ. Both edges of the gap belong to the majority spin. The least direct gap within one spin lies at a point near k = (0, 0.51, 0.1). Here k is in the reciprocal axes of the conventional cell.", "Spin–orbit coupling changes the gap by at most a third, and on average narrows the direct gaps by under a third of the least one, so the bands are taken not to be inverted by it."]}, "run_times": {"relaxation_and_ground_state": ["Our DFT code, r²SCAN+rVV10 single point, 2 runs (9 atoms, spin-polarised): 6 s (3×3×3 k-mesh) and 10 s (4×4×4 k-mesh, light settings) on 4 vCPUs (Intel Xeon 6975P-C).", "Our DFT code, r²SCAN+rVV10 relaxation (9 atoms, 5×5×5 k-mesh, spin-polarised, 6 steps): 43 s on 4 vCPUs (Intel Xeon 6975P-C).", "Our DFT code, r²SCAN+rVV10 relaxation (9 atoms, 320 k-points, spin-polarised, 2 steps): 3 s on one H100 GPU.", "Our DFT code, r²SCAN+rVV10 single point (9 atoms, 98 k-points, light settings): 10 s on 4 vCPUs (Intel Xeon).", "Our DFT code, r²SCAN+rVV10 single point, 20 runs (spin-polarised): from 10 s (9 atoms, 98 k-points, light settings) to 72 s (18 atoms, 64 k-points, light settings) on 16 vCPUs, summing to 12 min.", "Our DFT code, r²SCAN+rVV10 relaxation, 5 runs (spin-polarised): from 64 s (18 atoms, 75 k-points, 2 steps) to 97 s (18 atoms, 32 k-points, 5 steps) on 16 vCPUs (Intel Xeon), summing to 6.8 min.", "Our DFT code, r²SCAN+rVV10 single point, 4 runs (spin-polarised, light settings): from 12 s (9 atoms, 108 k-points) to 47 s (9 atoms, 98 k-points) on 16 vCPUs, summing to 1.8 min.", "Our DFT code, r²SCAN+rVV10 single point with band energies, 4 runs (9 atoms, spin-polarised): from 20 s (48 k-points, bands at 16 k-points) to 89 s (5×5×5 k-mesh, bands at 229 k-points) on 16 vCPUs (Intel Xeon), summing to 3.8 min.", "Our DFT code, r²SCAN+rVV10+SOC single point with band energies, 2 runs (9 atoms, 48 k-points): 55 s (bands at 16 k-points) and 94 s (with a search for the band edges over many further k-points) on 16 vCPUs (Intel Xeon).", "Together these used 7.1 vCPU-hours and 3 s of an H100."]}}